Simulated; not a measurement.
{"film": "amorphous In–Zn oxide (In:Zn = 1:3)", "defect": "one added O", "series": "Added O atoms in amorphous In–Zn oxide (In:Zn = 1:3), from site to site", "method": "Plane-wave PAW DFT in our DFT code, at the one k-point (¼, ¼, ¼) and at the film's own fixed lattice. r²SCAN found the structures, with the middle of a smooth cutoff at 330 eV in the searches and then at 540 eV. HSE06, DD-PBE0 and HISS are single points at those structures, at 510 eV. DD-PBE0 has 1/ε∞ = 0.252 of exact exchange, by the film's calculated ε∞, and HISS is a double range-separated hybrid. An even number of electrons was relaxed without spin, and then tested for a lower magnetic state in r²SCAN, but in the hybrids only at a peroxide's saddles with a narrow gap. \"HSE06, relaxed\" is no single point, but has each structure converged again in HSE06. At each charge DFT relaxed starting structures about the site. Where a first round of those gave a form of the wanted sort, with an even number of electrons, a learned potential proposed more. The lowest form of that sort was taken, which needn't be the lowest in the cell. Where hops were searched, it then settled, step by step, into any lower minimum that it reaches with its charge kept, either over less than 0.2 eV or, if that minimum is no hop away, by a way no higher than its lowest hop. The film wasn't annealed about it. At −2 the added O is an oxide ion like the rest, and is taken to be the one that is left over when all O are matched to the perfect film's sites by the least movement. At 0 two O are bonded, as a peroxide. The first starts lay within about 3.5 Å of the chosen O, and were followed wherever they relaxed to. The charge −1, which has one hole within 4.2 Å of the added O, was searched from their forms. A single hole counts as trapped if two atoms have at least 0.45 of its spin in r²SCAN, by Hirshfeld's moments. r²SCAN tends to spread a hole, and to distort the film too little about it. It may find none where a hybrid would, and the hybrids' single points may bind one too weakly. That, or a missed form, would make the correlation energy U too low. So a hole was also relaxed in HSE06 directly, with the metals pushed back from one O near the defect, and the spin set there. It began from r²SCAN's lowest minimum, or from the form with no hole, and r²SCAN's starts may include its result. In \"HSE06, relaxed\", levels and comparisons between sites take the lower of the two forms, unless that hole went over 4.2 Å away. Where it's over 0.1 eV the lower, those comparisons leave out the other methods' values that involve this charge, as a film's means always do. They leave out those values in every method where HSE06's hole didn't stay at the defect, and r²SCAN's lies over 0.2 eV above one that spread or went elsewhere. A formation energy has the Fermi level at the same method's conduction edge, counts O from ½O₂ at rest, and has Kumagai and Oba's correction for a charge's images. A level (q/q′) is the Fermi level at which those charges' lowest forms tie. Unless they say otherwise, levels are counted from the same method's conduction edge in the perfect cell, with its atoms at rest, so a positive one is in the band. The valence edge is that cell's highest filled level, and a level under it means that the holes would rather be in the band. Two charges' forms may lie at different places, and what is calculated from both then includes the energy of that move. The edges are from a 2×2×2 mesh through Γ. Electrons that spread over more than a quarter of the atoms are the band's, and give no value. Atoms' charges and spins, lengths and harmonic wavenumbers are r²SCAN's, the last with all but the defect's own atoms held. A free energy adds the ideal gases, those atoms' modes and an O₂'s spin states, less the chosen O's three modes for each O of the film that those atoms include or replace, and no other change in the film's vibrations or edges. To see whether the glass itself had relaxed, each of r²SCAN's forms was undone and relaxed, which can miss a gain. A form one hop away wasn't, and may include one. It's the end of a hop that was recorded, and others may end lower. In, Ga and Zn count as bonded to O, F or N within 2.65, 2.35 and 2.5 Å, and to Cl within 0.35 more. Two anions are bonded within 2.1 Å, or 2.3 with Cl. A metal's count of O leaves out an added O₂. Its bond to O is broken or made if it passes that length by 0.15 Å on both sides. Coordinates are in Å from the middle of the defect's anions, or from the O that has most of a lone hole, as are a form's distances to the chosen site and to other forms. The film's change leaves out any atom that is added or taken out, with its bonds.", "film's_making": "The film is modelled by 7 cubic, periodic and stoichiometric cells of 153 atoms, with no surface and no hydrogen of their own. A learned potential cooled each from a melt, at 30 K/ps from 1,900 to 700 K, at no pressure. Most compositions were cooled more slowly, but those like this one then tend to crystallise. 3 more of this film's cells were dropped for beginning to crystallise. r²SCAN relaxed the cells to zero pressure, though a cube keeps a shear stress of about 1 GPa, and aged them: it put a vacancy (neutral, and +2) or a proton at each O, or a hydride beside each metal atom, relaxed, undid that and relaxed again, and kept any form that was over 0.04 eV lower with no O–O or metal–metal bond. A wider search can still find lower ones. A sputtered or ALD film isn't made so, and its structure may differ.", "known_errors": "At 30 sites of ten such defects in three compositions, r²SCAN's search was repeated with up to twice the starts and other random shakes. Of their 55 forms, 51 kept their energy within 0.05 eV. The other four differed by 0.3 to 0.5 eV (20 to 35% of r²SCAN's mean gap), two each way, so a search can miss a lower form. In cells four times as large, relaxed again in r²SCAN at the lower cutoff and with no new search, 55 formation energies moved by 0.13 eV, and 39 levels by 0.12 (root mean squares; both about 9% of that gap). Those of charged added O, of two holes and of two trapped electrons moved by up to 0.5. At the same structures, 16 r²SCAN levels differed in VASP by 0.04 eV, and 47 formation energies by 0.08 (root mean squares; 3 and 6% of that gap). From each method's conduction edge, 27 two-electron levels of added O, and of N, F or Cl in an O's place, lay on average 0.60 eV higher in r²SCAN than in the RPA with G₀W₀'s edge, and 0.42 higher in HSE06 (20 and 14% of G₀W₀'s gap). DD-PBE0's and HISS's differed from the RPA's by 2 and 4% of it (root mean squares).", "lab_check": "No energy or level of this defect in an amorphous film was compared with a measurement, so those and their trends with composition are unchecked. We found no sound measured energy of a peroxide of In, Ga or Zn. In crystals, the enthalpies of making Li₂O₂, SrO₂ and BaO₂ from their metals' oxides and O₂ were compared with measured ones, at 298 K and with r²SCAN's harmonic modes. HSE06's were too high by 0.29 eV for each added O (a root mean square; 49% of their size), which misses our bar of 0.2 eV, DD-PBE0's by 49%, HISS's by 41% and r²SCAN's by 27%. HSE06's changes between metals were off by 17% of the measured changes, within our bar of 50%. HSE06's gap of amorphous InGaZnO₄ is 21% under measured ones, and DD-PBE0's and HISS's are 8 to 9% over.", "cell": {"atoms": "In18 Zn54 O81", "side_Å": 12.42, "film's_density_g/cm³": 6.03}, "site": "cell 7, site 131, an O that was chosen at random, apart from its cell's others", "cell's_gap_eV": {"r²SCAN": 0.84, "HSE06": 1.93, "DD-PBE0": 2.64, "HISS": 2.81, "HSE06, relaxed": 1.99}, "calculated_static_permittivity_in_the_correction": 13.3, "charges": [{"charge": "0", "starting_structures": "45", "it_is": "a peroxide ion", "bonds": ["O–O at 1.513 Å"], "its_anions": [{"atom": "O", "its_metals_(and_how_many_O_each_has)": "Zn at 2.00 Å (4 O), Zn at 2.08 Å (4 O), Zn at 2.22 Å (5 O)", "Bader_charge_e": -0.74}, {"atom": "O", "its_metals_(and_how_many_O_each_has)": "Zn at 2.04 Å (5 O), In at 2.13 Å (5 O), Zn at 2.13 Å (5 O)", "Bader_charge_e": -0.71}], "from_the_chosen_site_Å": 3.29, "film's_change": {"furthest_move": "O by 0.64 Å", "move_over_0.5_Å": "1 O", "bonds_broken": "1 In–O"}, "atoms_within_3.5_Å_xyz": "O -0.53 -0.41 0.36; O 0.53 0.41 -0.36; Zn -0.63 1.75 0.82; Zn 0.29 -0.64 2.26; In 0.26 -0.26 -2.36; Zn 2.44 -0.12 0.09; Zn -2.06 -1.56 -0.19; O 1.68 -1.57 1.40; O 0.51 1.41 2.42; O 1.13 -2.01 -1.68; Zn 0.85 -2.77 0.10; O -0.42 3.02 -0.63; O -2.24 1.27 1.83; O -1.00 -3.11 -0.72; O -1.18 1.19 -2.98", "its_own_atoms'_wavenumbers_cm⁻¹": [808, 494, 428, 380, 250, 181], "formation_energy_eV": {"r²SCAN": 0.85, "HSE06": 1.01, "DD-PBE0": 1.0, "HISS": 0.86, "HSE06, relaxed": 1.0}, "to_add_for_a_free_energy_eV": {"against": "0.2 bar of O₂"}}, {"charge": "−1", "starting_structures": "15, of which 12 trapped their charge on other atoms and 2 spread the hole over many atoms", "its_anions": [{"atom": "O", "its_metals_(and_how_many_O_each_has)": "Zn at 1.94 Å (4 O), In at 2.14 Å (6 O), Zn at 2.27 Å (5 O), Zn at 2.28 Å (5 O)", "Bader_charge_e": -0.97, "spin": 0.51}], "atoms_with_at_least_0.1_of_the_hole's_spin": [{"atom": "O", "its_metals_(and_how_many_O_each_has)": "Zn at 1.94 Å (4 O), In at 2.14 Å (6 O), Zn at 2.27 Å (5 O), Zn at 2.28 Å (5 O)", "Bader_charge_e": -0.97, "spin": 0.51, "is_the_defect's_own_atom": true}, {"atom": "O", "its_metals_(and_how_many_O_each_has)": "Zn at 1.94 Å (5 O), Zn at 1.97 Å (5 O), In at 2.08 Å (5 O)", "Bader_charge_e": -1.11, "spin": 0.28, "from_the_first_Å": 2.2, "is_the_defect's_own_atom": false}, {"atom": "O", "its_metals_(and_how_many_O_each_has)": "Zn at 1.90 Å (4 O), Zn at 1.98 Å (5 O), Zn at 2.12 Å (4 O), In at 2.23 Å (6 O)", "Bader_charge_e": -1.25, "spin": 0.1, "from_the_first_Å": 2.43, "is_the_defect's_own_atom": false}], "from_the_chosen_site_Å": 4.68, "film's_change": {"furthest_move": "O by 0.52 Å", "move_over_0.5_Å": "1 O", "bonds_broken": "1 Zn–O"}, "atoms_within_3.5_Å_xyz": "O 0.00 0.00 0.00; Zn 1.20 -1.37 0.68; In -1.05 -1.24 -1.39; O 1.74 1.33 -0.14; Zn -1.82 0.51 1.26; Zn 0.13 2.08 -0.92; O -1.88 -1.38 0.68; O -1.76 2.00 0.02; O 2.35 -1.84 -0.80; O -0.73 0.33 3.00; O -0.08 -3.05 -0.95; Zn 3.08 0.09 -0.88; O 0.10 -0.74 -3.21; Zn -1.12 -1.65 2.64; O 0.38 -2.64 2.02; Zn 1.21 0.55 3.08; O 2.42 -0.71 2.23; O -2.45 0.13 -2.31", "formation_energy_eV": {"r²SCAN": 0.47, "HSE06": 0.68, "DD-PBE0": 0.37, "HISS": 0.22, "HSE06, relaxed": 0.65}, "of_which_the_images'_correction_in_r²SCAN_eV": 0.12, "the_hole_as_it_relaxed_in_HSE06_directly,_with_that_method's_lengths_and_spins": {"its_anions": [{"atom": "O", "its_metals_(and_how_many_O_each_has)": "Zn at 1.92 Å (4 O), Zn at 2.09 Å (5 O), In at 2.18 Å (6 O), In at 2.20 Å (6 O)"}], "atoms_with_at_least_0.1_of_the_hole's_spin": [{"atom": "O", "its_metals_(and_how_many_O_each_has)": "Zn at 1.95 Å (5 O), Zn at 2.11 Å (5 O)", "spin": 0.78, "is_the_defect's_own_atom": false}, {"atom": "O", "its_metals_(and_how_many_O_each_has)": "Zn at 1.85 Å (4 O), Zn at 1.96 Å (4 O), Zn at 1.99 Å (5 O), In at 2.12 Å (5 O)", "spin": 0.1, "from_the_first_Å": 2.54, "is_the_defect's_own_atom": false}], "from_the_chosen_site_Å": 6.16, "from_the_other_charges'_forms_Å": {"0": 7.7, "−2": 4.1}, "film's_change": {"furthest_move": "O by 1.30 Å", "move_over_0.5_Å": "5 O, 5 Zn and 1 In", "bonds_broken": "5 Zn–O", "bonds_made": "1 In–O and 6 Zn–O"}, "formation_energy_eV": {"HSE06, relaxed": 0.64}}}, {"charge": "−2", "starting_structures": "39", "it_is": "an oxide ion", "its_anions": [{"atom": "O", "its_metals_(and_how_many_O_each_has)": "Zn at 2.01 Å (4 O), In at 2.12 Å (6 O), In at 2.14 Å (6 O), Zn at 2.46 Å (5 O)", "Bader_charge_e": -1.29}], "from_the_chosen_site_Å": 3.36, "film's_change": {"furthest_move": "O by 1.09 Å", "move_over_0.5_Å": "4 O and 1 Zn", "bonds_broken": "1 In–O and 2 Zn–O", "bonds_made": "2 In–O and 2 Zn–O"}, "atoms_within_3.5_Å_xyz": "O 0.00 0.00 0.00; Zn 0.15 2.00 -0.14; In 0.81 -1.95 -0.15; In -0.43 -0.07 2.09; Zn 0.68 0.19 -2.36; O 1.53 1.69 -1.43; O -0.93 2.15 1.53; O 1.00 -1.67 2.02; O -2.13 -1.51 1.32; O -0.74 -2.77 -1.23; O 1.75 -1.48 -2.14; O -2.91 1.13 -0.85; Zn -3.27 -0.65 -0.02; O -1.18 -0.24 -3.13", "its_own_atoms'_wavenumbers_cm⁻¹": [530, 419, 242], "formation_energy_eV": {"r²SCAN": -0.08, "HSE06": -0.12, "DD-PBE0": -0.76, "HSE06, relaxed": -0.19}, "of_which_the_images'_correction_in_r²SCAN_eV": 0.4, "to_add_for_a_free_energy_eV": {"against": "0.2 bar of O₂", "100 °C": 0.37}}], "between_the_charges'_forms_in_r²SCAN_Å": {"0 and −1": 1.8, "0 and −2": 3.8, "−1 and −2": 5.1}, "levels_from_the_conduction_edge_eV": {"(0/−2)": {"r²SCAN": -0.46, "DD-PBE0": -0.88, "HISS": -0.92, "HSE06, relaxed": -0.59}, "(0/−1)": {"r²SCAN": -0.38, "HSE06": -0.33, "DD-PBE0": -0.64, "HISS": -0.63, "HSE06, relaxed": -0.35}, "(−1/−2)": {"r²SCAN": -0.55, "HSE06": -0.8, "DD-PBE0": -1.12, "HSE06, relaxed": -0.83}}, "those_levels_over_the_valence_edge_eV": {"(0/−2)": {"r²SCAN": 0.37, "HSE06": 1.37, "DD-PBE0": 1.76, "HISS": 1.89, "HSE06, relaxed": 1.39}, "(0/−1)": {"r²SCAN": 0.46, "HSE06": 1.6, "DD-PBE0": 2.0, "HISS": 2.18, "HSE06, relaxed": 1.63}, "(−1/−2)": {"r²SCAN": 0.29, "HSE06": 1.13, "DD-PBE0": 1.52, "HSE06, relaxed": 1.15}}, "correlation_energy_U,_the_second_electron's_level_less_the_first's_eV": {"r²SCAN": -0.17, "HSE06": -0.48, "DD-PBE0": -0.48, "HISS": -0.57, "HSE06, relaxed": -0.48}, "stablest_of_these_charges_at_the_conduction_edge,_before_any_hop": {"r²SCAN": "−2", "HSE06": "−2", "DD-PBE0": "−2", "HISS": "−2", "HSE06, relaxed": "−2"}, "those_methods_agree_on_it": true, "notes": ["At charge −1, r²SCAN's search also reached a form that is 0.32 eV lower, but isn't counted, as it traps its charge on other atoms."], "note_on_the_runs": "A run of rough relaxations has up to four, with the time of all and the steps of the longest.", "run_times": ["rough r²SCAN relaxations of a search, in our DFT code, 43 runs (153 to 154 atoms): 102 to 963 s each on 4 vCPUs (AMD EPYC, Intel Xeon).", "relaxations with a learned potential, and not DFT, 2 runs (154 atoms): 5 to 6 s each on one shared H100.", "r²SCAN relaxation and single point, in our DFT code, 5 runs (153 to 154 atoms): 127 to 864 s each on 8 vCPUs (AMD EPYC, Intel Xeon).", "single points in HSE06, DD-PBE0, HISS, with the search for lower states, in our DFT code, 4 runs (154 atoms): 36 to 177 s each on one H100.", "HSE06 relaxation and single point, in our DFT code, 6 runs (154 atoms): 21 to 87 s each on one H100.", "r²SCAN force constants by finite differences, in our DFT code, 4 runs (153 to 154 atoms): 171 to 933 s each on 8 vCPUs (AMD EPYC, Intel Xeon).", "the molecule O₂ in each method, in our DFT code (2 atoms): 72 s on one H200.", "rough r²SCAN relaxations of a search, in our DFT code (153 atoms): 7 s on one H200.", "r²SCAN relaxation and single point, in our DFT code (153 atoms): 12 s on one H200.", "single points in HSE06, DD-PBE0, HISS, with the search for lower states, in our DFT code (153 atoms): 45 s on one H200.", "HSE06 relaxation and single point, in our DFT code (153 atoms): 32 s on one H200.", "single points in r²SCAN, HSE06, DD-PBE0, HISS, with the search for lower states, in our DFT code (153 atoms): 113 s on one H200.", "single points in HSE06, with the search for lower states, in our DFT code (153 atoms): 38 s on one H200."]}